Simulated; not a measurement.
{"formula": "CrReAl", "space_group": "I4mm", "property": "band gap", "method": {"name": "HSE06, without phonons or spin–orbit coupling", "program": "dft", "known_error": "In our tests HSE06 closed several narrow gaps, of up to 0.3 eV, and an optical one of 0.75 eV. A zero can also be false where the real crystal has a lower symmetry."}, "notes": ["The remaining notes are on the crystal's structure and ground state.", "r²SCAN puts the magnetic metals Cr, Fe and Co too low in energy beside many of their compounds, so one that has been made can seem unstable, most of all where that element is among its competing phases."], "values": {"band_gap_eV": 0.0, "band_gap_with_spin_orbit_eV": null}, "structure": {"cell": {"a": 2.991, "c": 8.922}, "sites": [["Cr", "2a", 0, 0, 0], ["Re", "2a", 0, 0, 0.3544], ["Al", "2a", 0, 0, 0.6717]], "relaxed_in": "r²SCAN", "starting_structure": "a calculated one from the Alexandria database"}, "ground_state": {"method": "r²SCAN", "program": "dft", "energy_above_hull_meV_per_atom": 79, "band_gap_eV": 0.0, "band_gap_with_spin_orbit_eV": 0.0, "magnetic_order": "none"}, "notes_on_the_results": {"notes": ["HSE06 with spin–orbit coupling wasn't run, since so plain a metal would have no gap with it either."]}, "run_times": {"this_property": ["HSE06 single point with band energies (3 atoms, 486 k-points, bands at 5 k-points): 10 s on 16 vCPUs (Intel Xeon)."]}}